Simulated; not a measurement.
{"formula": "TlCaScBr6", "space_group": "P-31c", "property": "effective masses", "method": {"name": "r²SCAN+rVV10 without spin–orbit coupling or phonons, as the bare bands' conductivity masses, averaged over each edge's carriers at 300 K", "program": "The DFT code and BoltzTraP2 26.3.1", "known_error": "In our tests against HSE06 with spin–orbit coupling, r²SCAN's mean masses were 8% off for the electrons of 12 semiconductors and 13% off for the holes of nine, which were mostly too light."}, "notes": ["A carrier's mass is the harmonic mean over directions.", "The distance to the next band is the least at one k-point, among the states within 0.1 eV of the edge.", "Spin–orbit coupling on its heavy atoms can change the masses markedly.", "The remaining notes are on the crystal's structure and ground state.", "The gap of a halide in r²SCAN+rVV10 is typically 25 to 35% too narrow, by our tests."], "structure": {"cell": {"a": 7.213, "c": 13.596}, "sites": [["Tl", "2b", 0, 0, 0], ["Ca", "2c", "1/3", "2/3", 0.25], ["Sc", "2d", "2/3", "1/3", 0.25], ["Br", "12i", 0.0229, 0.3839, 0.6347]], "relaxed_in": "r²SCAN+rVV10", "starting_structure": "a calculated one from the Alexandria database"}, "values": {"electron_mass_mₑ": 2.9, "electron_masses_by_direction_mₑ": {"in the ab plane": 3.3, "along c": 2.4}, "electron_density_of_states_mass_mₑ": 4.6, "effective_density_of_conduction_states_at_300_K_per_cm3": 2.5e+20, "conduction_bottom_at": "M", "distance_to_the_next_conduction_band_eV": 0.0, "hole_mass_mₑ": 0.76, "hole_masses_by_direction_mₑ": {"in the ab plane": 0.77, "along c": 0.74}, "hole_density_of_states_mass_mₑ": 0.73, "effective_density_of_valence_states_at_300_K_per_cm3": 1.6e+19, "valence_top_at": "Γ", "distance_to_the_next_valence_band_eV": 0.43}, "ground_state": {"method": "r²SCAN+rVV10", "program": "dft", "energy_above_hull_meV_per_atom": 29, "magnetic_order": "none"}, "run_times": {"this_property": ["r²SCAN+rVV10 single point with band energies, 6 runs (18 atoms, 32 k-points): from 9 s (bands at 17 k-points) to 29 s (bands at 320 k-points) on 16 vCPUs, summing to 98 s.", "BoltzTraP2, band interpolation and Boltzmann transport (18 atoms, 8 bands, 272 irreducible k-points): 8 s on 4 vCPUs (Intel Xeon).", "Together these used 27 vCPU-minutes."]}}